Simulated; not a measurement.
{"formula": "Na2Pb2(CO3)3", "space_group": "Amm2", "property": "electric field gradients and quadrupole couplings", "method": {"name": "r²SCAN", "program": "dft", "known_error": "In our tests on 74 crystals, 83 quadrupole couplings of various elements lay typically 10% from the measured ones, and within 25% four times in five, though small ones can be far off."}, "notes": ["The gradients are for atoms at rest. Vzz is the tensor's principal value of largest size. A coupling is the size of eQVzz/h, for the isotope's tabulated quadrupole moment Q (Stone, IAEA, INDC(NDS)-0833, 2021). A site's number counts its element's sites in the structure's order.", "Spin–orbit coupling is left out, which can move the gradients at and beside Pb. In our tests it moved some heavy elements' by next to nothing, and Bi's in Bi₂Se₃ by over half.", "We haven't compared a gradient at Pb with measurement, so the known error doesn't cover it.", "The remaining notes are on the crystal's structure and ground state.", "The gap in r²SCAN is typically 20 to 30% too narrow, by our tests.", "With spin–orbit coupling a gap in r²SCAN is usually too narrow, so it needn't be nearer the real one than the gap without."], "caution": "Some of these results are doubtful; see the notes after them.", "structure": {"cell": {"a": 5.142, "b": 11.768, "c": 7.443}, "sites": [["Na", "2a", 0, 0, 0], ["Na", "2b", 0.5, 0, 0.3006], ["Pb", "4d", 0, 0.216, 0.4147], ["C", "2a", 0, 0, 0.6163], ["C", "4e", 0.5, 0.1917, 0.0697], ["O", "2a", 0, 0, 0.4401], ["O", "4d", 0, 0.0949, 0.6997], ["O", "4e", 0.5, 0.2123, 0.487], ["O", "8f", 0.283, 0.143, 0.1106]], "relaxed_in": "r²SCAN", "starting_structure": "a guess, made by putting other elements into another crystal's structure, and relaxing or resizing it with learned potentials"}, "values": {"sites": {"Na1": {"Vzz_1e21_V_per_m2": -0.51, "asymmetry": 0.9, "Vzz_axis": "along b", "isotope": "23Na", "quadrupole_coupling_size_MHz": 1.27, "highest_NQR_line_MHz": 0.717}, "Na2": {"Vzz_1e21_V_per_m2": -0.36, "asymmetry": 1.0, "isotope": "23Na", "quadrupole_coupling_size_MHz": 0.914, "highest_NQR_line_MHz": 0.527}, "Pb": {"Vzz_1e21_V_per_m2": 3.25, "asymmetry": 0.55}, "C1": {"Vzz_1e21_V_per_m2": 2.89, "asymmetry": 0.21}, "C2": {"Vzz_1e21_V_per_m2": 2.95, "asymmetry": 0.03}, "O1": {"Vzz_1e21_V_per_m2": 11.2, "asymmetry": 0.54, "isotope": "17O", "quadrupole_coupling_size_MHz": 6.94, "highest_NQR_line_MHz": 1.98}, "O2": {"Vzz_1e21_V_per_m2": 11.5, "asymmetry": 0.66, "isotope": "17O", "quadrupole_coupling_size_MHz": 7.12, "highest_NQR_line_MHz": 1.99}, "O3": {"Vzz_1e21_V_per_m2": 11.1, "asymmetry": 0.68, "isotope": "17O", "quadrupole_coupling_size_MHz": 6.86, "highest_NQR_line_MHz": 1.91}, "O4": {"Vzz_1e21_V_per_m2": 11.6, "asymmetry": 0.8, "isotope": "17O", "quadrupole_coupling_size_MHz": 7.21, "highest_NQR_line_MHz": 1.97}}}, "ground_state": {"method": "r²SCAN", "program": "dft", "energy_above_hull_meV_per_atom": 1, "magnetic_order": "none"}, "notes_on_the_results": {"notes": ["Where the asymmetry is near 1, Vzz's sign and axis say little."]}, "run_times": {"this_property": ["r²SCAN single point with electric field gradients (16 atoms, 192 k-points): 44 s on 4 vCPUs (Intel Xeon)."]}}